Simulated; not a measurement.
{"formula": "HoNi5Si3", "space_group": "Pnma", "property": "relaxed structure and formation energy", "method": {"name": "r²SCAN", "program": "our DFT code", "known_error": "On compounds of trivalent lanthanides with 4f in the core in our tests, it missed measured volumes by 1.5% and five formation enthalpies by 0.1 eV per atom on average. Its competing phases and elements may have used any of our builds. Put on one zero, their energies agreed within 0.13 meV per atom in nine of ten, but about one magnetic run in fifty ended in another state."}, "notes": ["A learned potential took the relaxation's first steps, and DFT finished it. No distortion of lower symmetry was looked for, except any that an order of spins or orbitals brings, so the crystal may be unstable against one.", "The hull is built from a list of measured and predicted phases of these elements, in the same method. Most of those were relaxed by a learned potential and then loosely by DFT, which in a few left the potential's cell as it was.", "The states at the Fermi level are averaged over about 0.1 eV.", "A label such as Ni1 counts that element's sites, in the structure's order.", "The formation energy is relative to hcp Ho (taken without spin, though weak 5d moments would lower that metal by about 20 meV per atom in r²SCAN with 4f frozen), ferromagnetic fcc Ni and diamond Si.", "Our list of phases has no other structure of this formula, so none was compared.", "Ho is calculated as trivalent, with its 4f electrons held in the core, so their moment and levels are left out. Its PAW file is pslibrary's, regenerated with an added f projector that was set by agreement with VASP.", "Holding 4f in the core leaves false steps in formation energy from one lanthanide to the next. The energy above the hull mostly cancels these steps. A frozen 4f shell overstates the lanthanides' contraction."], "structure": {"cell": {"a": 18.533, "b": 3.755, "c": 6.567}, "sites": [["Ho", "4c", 0.1439, 0.25, 0.1232], ["Ni", "4c", 0.0154, 0.25, 0.3848], ["Ni", "4c", 0.1152, 0.25, 0.6448], ["Ni", "4c", 0.2934, 0.25, 0.9314], ["Ni", "4c", 0.3006, 0.25, 0.3158], ["Ni", "4c", 0.4945, 0.25, 0.6342], ["Si", "4c", 0.2375, 0.25, 0.6226], ["Si", "4c", 0.414, 0.25, 0.92], ["Si", "4c", 0.426, 0.25, 0.3443]], "relaxed_in": "r²SCAN", "before_relaxation": {"source": "a calculated one from the Materials Project", "space_group": "Pnma", "cell": {"a": 18.624, "b": 3.767, "c": 6.692}, "sites": [["Ho", "4c", 0.1436, 0.25, 0.1221], ["Ni", "4c", 0.0138, 0.25, 0.3811], ["Ni", "4c", 0.1139, 0.25, 0.6442], ["Ni", "4c", 0.2948, 0.25, 0.9293], ["Ni", "4c", 0.2987, 0.25, 0.3145], ["Ni", "4c", 0.4938, 0.25, 0.6316], ["Si", "4c", 0.2373, 0.25, 0.6218], ["Si", "4c", 0.4154, 0.25, 0.913], ["Si", "4c", 0.4244, 0.25, 0.3469]]}}, "values": {"formation_energy_eV_per_atom": -0.724, "energy_above_hull_meV_per_atom": 0, "band_gap_eV": 0.0, "states_at_fermi_level_per_eV_per_atom": 0.43, "unenhanced_sommerfeld_coefficient_mJ_per_K2_per_mol_of_atoms": 1.02, "density_g_per_cm3": 7.89, "volume_Å3_per_atom": 12.7, "magnetic_order_without_4f_moments": "none", "dimensions_of_bonding": 3, "is_polar": false, "nearest_neighbours_Å": {"Ni–Si": 2.24, "Ho–Si": 2.89}, "neighbours": {"Ho": "6 Si (2 at 2.89, 2 at 2.91 and 2 at 2.93 Å) and 11 Ni at 2.94 to 3.24 Å", "Ni1": "4 Si (1 at 2.24, 1 at 2.27 and 2 at 2.30 Å), 5 Ni (2 at 2.48, 2 at 2.50 and 1 at 2.52 Å) and 1 Ho at 2.94 Å", "Ni2": "5 Si (1 at 2.27, 2 at 2.41 and 2 at 2.45 Å), 6 Ni at 2.52 to 2.89 Å and 1 Ho at 3.19 Å [2 more Ni at 3.07 Å]", "Ni3": "4 Si (1 at 2.24, 1 at 2.28 and 2 at 2.33 Å), 5 Ni (1 at 2.53, 2 at 2.67 and 2 at 2.89 Å) and 3 Ho (2 at 3.00 and 1 at 3.04 Å)", "Ni4 and Ni5": "4 Si at 2.29 to 2.40 Å, 5 Ni at 2.50 to 2.69 Å and 3 Ho at 2.94 to 3.24 Å [more Ni from 3.18 Å]", "Si1": "7 Ni at 2.27 to 2.37 Å and 2 Ho at 2.89 Å", "Si2 and Si3": "7 Ni at 2.24 to 2.45 Å, 1 Si at 2.79 Å and 2 Ho at 2.91 to 2.93 Å"}, "shortest_distances_of_other_pairs_Å": {"Ho–Ho": 3.76}, "lowest_mixture_of_other_formulas": [{"formula": "Ho2Ni12Si7", "space_group": "P-6", "share_of_atoms": 0.778, "formation_energy_eV_per_atom": -0.684, "structure_is_from": "Alexandria"}, {"formula": "HoNi3Si2", "space_group": "C2/m", "share_of_atoms": 0.222, "formation_energy_eV_per_atom": -0.79, "structure_is_from": "Alexandria"}], "energy_above_that_mixture_meV_per_atom": -17}, "notes_on_the_results": {"notes": ["The relaxed crystal is itself among the listed phases, one from the Materials Project, and the Materials Project or the COD lists a sample in its space group.", "No lower state came from starting with parallel or opposed spins."]}, "run_times": {"relaxation_and_ground_state": ["The learned potential PET-OMat, first guess at the structure, which DFT may not use (36 atoms): 8 s on 4 vCPUs (AMD EPYC).", "Our DFT code, r²SCAN single point (36 atoms, 20 k-points, spin-polarised): 34 s on 4 vCPUs (AMD EPYC).", "Our DFT code, r²SCAN single point, 15 runs: from 11 s (36 atoms, 80 k-points, light settings) to 1.7 min (36 atoms, 200 k-points) on 16 vCPUs, summing to 10 min.", "Our DFT code, r²SCAN relaxation (36 atoms, 100 k-points, 5 steps): 29 s on 16 vCPUs (AMD EPYC).", "Our DFT code, r²SCAN single point with band energies (36 atoms, 108 k-points, bands at 126 k-points): 52 s on 16 vCPUs (AMD EPYC).", "Together these used 3.1 vCPU-hours."]}}